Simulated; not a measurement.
{"formula": "CaAuScTe3", "space_group": "P2_1/m", "property": "refractive index and optical absorption", "method": {"name": "r²SCAN with spin–orbit coupling, by independent particles, with the shift that would give HSE06's gap without the coupling, and without excitons, local fields or phonons", "program": "dft", "known_error": "In our tests it missed 15 measured gaps of compounds of Tl, Pb or Bi by 0.4 eV on average, mostly too low, and eight refractive indices were 4% too high."}, "notes": ["Each transition is smeared by 0.1 eV, which limits how well an onset is placed.", "The remaining notes are on the crystal's structure and ground state.", "The ground state's two gaps alone don't show whether spin–orbit coupling has inverted the bands.", "Without spin–orbit coupling, a narrow gap in r²SCAN+rVV10 of a compound of Sb, Te, Hg or Tl can be too wide as well as too narrow."], "caution": "Some of these results are doubtful; see the notes after them.", "values": {"refractive_index_at_long_wavelengths": 3.55, "electronic_permittivity": 12.6, "refractive_index_at_589_nm": 3.98, "refractive_index_at_589_nm_by_polarisation": {"along b": 3.82, "at 45° from a": 3.98, "at 31° from c": 4.15}, "birefringence_at_long_wavelengths": 0.685, "birefringence_at_589_nm": 0.325, "abbe_number": null, "onset_of_direct_absorption_at_1_per_μm_eV": 0.54, "onset_above_band_gap_eV": 0.1, "onset_of_direct_absorption_at_10_per_μm_eV": 1.9, "direct_absorption_at_589_nm_per_μm": 17, "efficiency_of_an_ideal_solar_cell_0.5_μm_thick_by_direct_absorption_percent": 10.6}, "structure": {"cell": {"a": 8.106, "b": 4.165, "c": 9.969, "beta": 103.43}, "sites": [["Ca", "2e", 0.2106, 0.25, 0.2807], ["Au", "2e", 0.0911, 0.25, 0.588], ["Sc", "2e", 0.6794, 0.25, 0.1732], ["Te", "2e", 0.0784, 0.25, 0.8592], ["Te", "2e", 0.5818, 0.25, 0.8624], ["Te", "2e", 0.7008, 0.25, 0.4691]], "relaxed_in": "r²SCAN+rVV10", "starting_structure": "a calculated one from the Open Quantum Materials Database"}, "ground_state": {"method": "r²SCAN+rVV10", "program": "dft", "energy_above_hull_meV_per_atom": 40, "magnetic_order": "none"}, "notes_on_the_results": {"notes": ["Every transition is moved up by 0.36 eV, which without the coupling would make the least direct gap 0.63 eV, as in HSE06. The coupling narrows r²SCAN's least direct gap by 0.09 eV, to 0.19 eV, which the shift makes 0.54 eV. It narrows r²SCAN's band gap by 0.09 eV, and the same change turns the 0.53 eV in HSE06 into 0.44 eV.", "Some polarisation reaches 1 per μm at 0.54 eV, and at 1.49 eV all of them do, a spread of 0.94 eV. The first polarisation lies along b and the last at 6° from c, 90° apart.", "Up to 8 eV, the mean ε₂, smoothed, has a peak of 13 at 3.2 eV.", "Light of 589 nm lies above the direct gap, so the index there is the real part of a complex one, which we haven't tested and which can change fast with the wavelength. The mean index rises by 0.0321 from 656 to 486 nm, for an Abbe number of 92.9, which doesn't count, since the crystal absorbs at or near those wavelengths.", "Sunlight (AM1.5G) offers 66.8 mA/cm² above the band gap of 0.44 eV, of which a film 500 nm thick on a mirror, with no reflection at its front, absorbs 60.5 by direct transitions. With only the radiative loss of a perfect absorber with that gap, a film's efficiency would be 10.6%. That is as uncertain as the absorption near the edge.", "Without the coupling, by the same functional and shift, absorption would reach 1 per μm at 0.63 eV, which is 0.10 eV above its band gap of 0.53 eV; the spread between polarisations would be 0.99 eV; at 589 nm the absorption would be 15 per μm and the index 4.05; a film's efficiency would be 13.0%.", "The shift exceeds the unshifted direct gap with the coupling, so the strength of the absorption near the edge is uncertain.", "The onsets share the error of HSE06's gap. In our tests on 27 semiconductors to which it gave under 1 eV, HSE06 missed the measured gap by 0.2 eV on average."]}, "run_times": {"this_property": ["r²SCAN single point, 2 runs (12 atoms): 10 s (30 k-points) and 30 s (120 k-points) on 4 vCPUs (AMD EPYC).", "r²SCAN single point with band energies, 2 runs (12 atoms, 84 k-points): 11 s (bands at 27 k-points) and 19 s (bands at 142 k-points) on 16 vCPUs (AMD EPYC).", "r²SCAN single point with band energies (12 atoms, 84 k-points, bands at 10 k-points): 20 s on 4 vCPUs (AMD EPYC).", "HSE06 single point with band energies, 4 runs (12 atoms, 48 k-points): from 38 s (bands at 2 k-points) to 61 s (bands at 10 k-points) on 16 vCPUs (AMD EPYC), summing to 3.3 min.", "r²SCAN+SOC single point with band energies (12 atoms, 48 k-points, with a search for the band edges over many further k-points): 27 s on 16 vCPUs (AMD EPYC).", "r²SCAN+SOC ground state and band symmetries (12 atoms, 96 k-points): 2.5 min on 16 vCPUs (AMD EPYC).", "r²SCAN+SOC single point with independent-particle optics (12 atoms, 96 k-points, 768-point k-mesh for the optics, 158 empty bands): 26 min on 32 vCPUs (AMD EPYC).", "r²SCAN single point with independent-particle optics (12 atoms, 96 k-points, 768-point k-mesh for the optics, 79 empty bands): 2.3 min on 16 vCPUs (AMD EPYC).", "r²SCAN single point with independent-particle optics (12 atoms, 100 k-points, 79 empty bands): 54 min on 4 vCPUs (AMD EPYC).", "Together these used 20 vCPU-hours."]}}